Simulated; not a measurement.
{"formula": "Tl6SBr4", "space_group": "P4/mnc", "property": "Bader charges", "method": {"name": "r²SCAN+rVV10, with Bader's analysis of the density", "program": "our DFT code", "known_error": "In our tests on over 100 crystals, our DFT code's and VASP's mean charges of an element differed by 0.01 e in the median, and by about 0.3 e at most, in perchlorates, where our DFT code's match a calculation with all the electrons."}, "notes": ["A Bader charge is not an oxidation state: in a salt it's usually smaller, and in an alloy it also counts how the atoms share the space.", "Our own script averages the atoms' charges, and gives any maximum of the density on a bond between two like atoms of a non-metal or metalloid to those atoms.", "The values leave out spin–orbit coupling.", "The remaining notes are on the crystal's structure and ground state.", "Without spin–orbit coupling, the gap in r²SCAN+rVV10 of a halide of Tl or Pb is typically about 10% too narrow.", "With spin–orbit coupling a gap in r²SCAN+rVV10 is usually too narrow, so it needn't be nearer the real one than the gap without."], "structure": {"cell": {"a": 8.625, "c": 9.327}, "sites": [["Tl", "4e", 0, 0, 0.3053], ["Tl", "8h", 0.1152, 0.3219, 0], ["S", "2a", 0, 0, 0], ["Br", "8g", 0.1628, 0.6628, 0.25]], "relaxed_in": "r²SCAN+rVV10", "starting_structure": "a calculated one from the Materials Project"}, "values": {"mean_charges_e": {"Tl": 0.61, "S": -0.98, "Br": -0.66}, "mean_basin_volumes_Å3": {"Tl": 30.5, "S": 25.9, "Br": 34.5}}, "ground_state": {"method": "r²SCAN+rVV10", "program": "our DFT code", "energy_above_hull_meV_per_atom": 0, "magnetic_order": "none"}, "run_times": {"this_property": ["Our DFT code, r²SCAN+rVV10 single point with Bader charges (22 atoms, 54 k-points): 30 s on 4 vCPUs (AMD EPYC)."]}}